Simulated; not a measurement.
{"formula": "Sc3Mg2Ag", "space_group": "P4/mmm", "property": "magnetic moments under pressure", "method": {"name": "r²SCAN, from cells of slightly less and more volume with the shape and atoms relaxed, at 0 K", "program": "dft", "known_error": "In our tests of r²SCAN on three strongly magnetic metals, the net moment's fall with pressure was within 12% of the measured one in two of them, but three times too small in YFe₂, and in 29 crystals whose d ln m/d ln V was 1 or more, another meta-GGA found no magnetic order in half, and typically differed by a factor of two in the rest."}, "caution": "The crystal's structure or ground state is in some doubt; see the notes after the results.", "values": {"log_moment_slope_with_log_volume": 2.56, "hydrostatic_bulk_modulus_GPa": 59.4}, "structure": {"cell": {"a": 3.512, "c": 10.738}, "sites": [["Sc", "1a", 0, 0, 0], ["Sc", "2g", 0, 0, 0.3481], ["Mg", "2h", 0.5, 0.5, 0.1707], ["Ag", "1d", 0.5, 0.5, 0.5]], "relaxed_in": "r²SCAN", "starting_structure": "a calculated one from the Alexandria database"}, "ground_state": {"method": "r²SCAN", "program": "dft", "energy_above_hull_meV_per_atom": 6, "magnetic_order": "ferromagnetic", "kind_of_order_is_decided_in_this_method": false}, "notes_on_the_results": {"notes": ["With 2% less and more volume (steps of 0.02 in ln V), and the shape and atoms relaxed, in the same magnetic order, the pressure changes by +1.23 and −1.14 GPa, which is a bulk modulus of 59.4 GPa. Each 1% of volume changes a by 0.26% and c by 0.49%.", "The integral of the spin density's size, which is 0.07 μB per atom, changes by −5.15% when squeezed and by +5.10% when stretched, so d ln m/d ln V is 2.56. The net moment changes by −0.011 and +0.010 μB per formula unit.", "The remaining notes are on the crystal's structure and ground state.", "The magnetic order is undecided, since the lowest states are too close to rank with confidence. DFT often gives a metal weak moments that the real one lacks, so this one's may not be real."]}, "run_times": {"this_property": ["r²SCAN relaxation in a fixed cell, 5 runs (6 atoms, 726 k-points, spin-polarised): from 10 s (1 step) to 38 s (3 steps) on 16 vCPUs (AMD EPYC), summing to 1.7 min."]}}